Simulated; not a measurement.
{"molecule": "Zn(O2CH)", "what": "The cross section and rate for the ionisation of (formato)zinc by electrons, with its polarisability, in the gas", "formula": "CHO2Zn", "ligands": {"O2CH": "formato"}, "about": "Each species is calculated as one molecule in vacuum, in its lowest form found. Molecules are chosen to fill series, and some have never been made.", "series": ["The ions of M(O2CH), in the gas", "The ions of ZnX, in the gas"], "method": {"structure": "The lowest form found of the neutral, a doublet, from starts that the learned potential OrbMol-v2 proposed. It was relaxed in ωB97X-D3(BJ), in PySCF.", "cross_section": "The binary-encounter-Bethe (BEB) model of Kim and Rudd (Phys. Rev. A 50, 3954), a formula with no fitted constant, on the binding and kinetic energies of Hartree–Fock orbitals from PySCF 2.15.1. Those are in def2-TZVP. The level with the largest share (98%) of the orbital that ωB97X-D3(BJ)'s ion lacks is moved to ωB97M-V's vertical ionisation energy, as is any that lies above that, and the others keep Hartree–Fock's energies, which are often too deep. The rates depend strongly on those levels, so they're rougher than the peak. It's the total over all the ions that a collision gives, but leaves out excitation followed by autoionisation. Orbitals of like energies are listed together. Atoms beyond Ne have that basis uncontracted, and SBKJC core potentials, after Huo and Kim (Chem. Phys. Lett. 319, 576). Ionisation from those cores is left out.", "on_G₀W₀'s_levels": "The same sum, on ωB97X-D3(BJ)'s orbitals in that basis, with their binding energies from PySCF's G₀W₀ (density-fitted, by analytic continuation), and with no level moved. Each estimates a band of the photoelectron spectrum, without spin–orbit coupling, though beyond about 20 eV a real band often breaks up into satellites. Levels that DFT puts deeper than 40 eV only keep DFT's energies, and are marked so. A level's make-up is Löwdin's, in the free atoms' orbitals. Each spin has levels of its own, which only roughly stand for the ion's multiplets.", "dipole_and_polarisability": "ωB97M-V without its VV10 term, in PySCF, with all electrons in x2c-TZVPPall and diffuse functions. The polarisability is the electronic part alone, from the dipole in small static fields."}, "checks_against_measurements": ["On 13 measured peak cross sections of main-group molecules (etchants, CO2 and halides of Si, Ga, Ge and Sn), BEB on Hartree–Fock's levels is off by a mean of 1.54 Å² (20.6%), and it misses the limits that were set beforehand (20% in values, 50% in their differences, and 85% of those with the right sign). Its mean signed error is -9.8%, and its largest is 3.71 Å². Its differences between related molecules are 38% off, and 10 of the 11 that are clearly not zero have the right sign. On those 13, BEB on G₀W₀'s levels is off by 22.7%, and misses the limits too. On 7 more (alcohols, oxides of nitrogen and C2H2), which are too few to judge, the two are off by 12.5% and 20.6%, or 16.1% and 19.5% with a rough value for SiMe4.", "The rates, and the cross sections away from the peak, aren't checked.", "On 240 measured photoelectron bands up to 20 eV, of 50 small closed-shell molecules with no metal (matched in order), G₀W₀ is off by a mean of 0.24 eV (1.6%) and at most 1.0 eV, which passes the limit of 3% that was set beforehand. On 58 measured first bands of closed shells, many with heavy atoms, G₀W₀ is off by a mean of 0.15 eV (1.3%) and at most 0.5 eV, which passes the limit of 3% that was set beforehand. Radicals' aren't checked.", "On 16 measured polarisabilities (of hydrides, halides, three metallocenes and OsO4), ωB97M-V is off by a mean of 0.31 Å³ (3.6%), which passes the limit of 6% that was set beforehand, as do its trends. It had no case like this one, so this counts as unchecked."], "vertical_ionisation_energy_eV": {"ωB97M-V": 8.47, "PBE0-D3(BJ)": 8.51, "r²SCAN-D4": 8.61, "B2GP-PLYP-D3(BJ)": 8.49, "CCSD(T)": 8.46}, "Hartree–Fock_orbitals_[binding_eV,kinetic_eV,electrons]": [[8.5, 20.1, 1, "moved to the ionisation energy"], [12.5, 62.0, 2], [12.7, 72.2, 1], [13.0, 72.5, 1], [13.4, 52.1, 1], [14.0, 50.2, 1], [16.6, 50.5, 2], [17.7, 72.8, 2], [19.0, 69.8, 2], [22.0, 219.1, 2], [22.3, 295.7, 8], [22.8, 132.9, 1], [22.9, 118.3, 1], [36.1, 77.4, 2], [39.3, 67.8, 2], [106.8, 151.0, 6], [159.0, 79.1, 2], [309.7, 436.1, 2], [559.4, 794.5, 4]], "BEB_cross_section_Å²": {"10 eV": 0.2, "12 eV": 0.45, "15 eV": 1.03, "20 eV": 2.2, "30 eV": 4.23, "50 eV": 6.22, "70 eV": 6.93, "100 eV": 7.12, "200 eV": 6.3, "500 eV": 4.18, "1000 eV": 2.7}, "its_peak": {"eV": 95, "Å²": 7.12}, "BEB_rate_coefficient_for_Maxwellian_electrons_m³_per_s": {"kT = 2 eV": {"value": 2.4e-16, "with_the_methods'_highest_and_lowest_ionisation_energies": [2.2e-16, 2.5e-16]}, "kT = 3 eV": {"value": 1.6e-15, "with_the_methods'_highest_and_lowest_ionisation_energies": [1.5e-15, 1.6e-15]}, "kT = 5 eV": {"value": 8.8e-15, "with_the_methods'_highest_and_lowest_ionisation_energies": [8.6e-15, 8.9e-15]}, "kT = 10 eV": {"value": 4.4e-14, "with_the_methods'_highest_and_lowest_ionisation_energies": [4.4e-14, 4.4e-14]}}, "on_G₀W₀'s_levels": {"G₀W₀_levels_[binding_eV,kinetic_eV,electrons,make-up]": [[8.5, 27.4, 1, "67% Zn 4s"], [11.1, 78.4, 1, "95% O 2p"], [11.4, 78.7, 1, "96% O 2p"], [11.5, 66.1, 2, "99% O 2p"], [12.3, 51.8, 1, "61% O 2p"], [12.9, 49.8, 1, "54% O 2p, 23% Zn 4s"], [15.2, 71.3, 2, "56% O 2p, 34% C 2p"], [15.8, 116.4, 2, "62% O 2p"], [16.7, 173.1, 2, "44% Zn 3d, 32% O 2p"], [17.8, 191.8, 2, "55% Zn 3d, 28% O 2p"], [17.8, 293.6, 6, "96% Zn 3d"], [17.9, 241.0, 2, "77% Zn 3d"], [20.4, 49.6, 2, "26% C 2p, 22% O 2p"], [30.5, 78.8, 2, "68% O 2s, 28% C 2p"], [33.5, 68.2, 2, "55% O 2s, 25% C 2s"], [90.8, 150.3, 6, "100% Zn 3p", "DFT's"], [138.0, 78.7, 2, "100% Zn 3s", "DFT's"], [283.2, 435.5, 2, "99% C 1s", "DFT's"], [523.1, 793.8, 4, "100% O 1s", "DFT's"]], "BEB_cross_section_Å²": {"10 eV": 0.168, "12 eV": 0.45, "15 eV": 1.2, "20 eV": 2.61, "30 eV": 4.91, "50 eV": 7.14, "70 eV": 7.92, "100 eV": 8.15, "200 eV": 7.27, "500 eV": 4.86, "1000 eV": 3.15}, "its_peak": {"eV": 98, "Å²": 8.15}, "BEB_rate_coefficient_for_Maxwellian_electrons_m³_per_s": {"kT = 2 eV": 2.5e-16, "kT = 3 eV": 1.7e-15, "kT = 5 eV": 1e-14, "kT = 10 eV": 5.1e-14}, "agreement": "Its first level, at 8.47 eV, is within 1% of ωB97M-V's vertical ionisation energy. Its peak is 14% above that on Hartree–Fock's levels, and its rate at kT = 3 eV is 11% above theirs."}, "in_ωB97M-V": {"dipole_moment_D": 0.53, "mean_polarisability_Å³": 7.46}, "atoms_in_ωB97X-D3(BJ)_Å": "Zn 0.000 0.000 0.000; O 0.013 1.885 -0.915; C -0.470 1.332 -1.940; O -0.714 0.097 -1.977; H -0.685 1.946 -2.826", "run_times": ["ωB97X-D3(BJ) relaxations of a neutral species, with its vibrations, and its single points in four functionals and with spin–orbit coupling, and its ions at that structure, its Hartree–Fock orbitals and its dipole in small fields, in PySCF (5 atoms): 273 s on 4 vCPUs (AMD EPYC).", "ωB97X-D3(BJ) single points of a neutral and its cation, with the neutral's Hartree–Fock orbitals and G0W0 levels, in PySCF (5 atoms): 30 s on 4 vCPUs (AMD EPYC)."]}